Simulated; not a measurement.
{"material": "CuAu(101) on SnO₂(101) (rutile structure)", "family": "metal films on oxides and halides", "design": {"metal": "CuAu(101)", "substrate": "SnO2(101)"}, "interface": "CuAu(101) on SnO₂(101) (rutile structure)", "metal_structure": "L1₀", "model": "A clean film on a clean face, at 0 K. It is strained to a common cell with at least six of its atoms to a layer, and never to a smaller one or a multiple of that, even where the two lattices match, so it usually meets the face at many different sites. The work of adhesion is the work to part them, or twice the metal's surface energy if that is less. The contact angle follows from it by the Young–Dupré equation.", "method": "r²SCAN+rVV10 with PAW at 450 eV, in the DFT code. The learned potential PET-MAD searched for the face's reconstruction and the film's placing, and DFT relaxed the lowest that it found, with the ceramic's lower half held and the film's outer layers rigid. There is no dipole correction. Each material's crystal and surface energy, and an insulator's band edges, were calculated once beforehand, and aren't among this design's timed runs.", "check_against_measurements": {"summary": "The work of adhesion was compared with published wetting, mostly read at second hand (Harding 1970, Ogino 1973, Li 1992, Gladkikh 2015, and others). Nearly all is of liquid drops, whose works were divided by 0.78, the median ratio of the liquids' measured tensions to the calculated surface energies. On 46 pairs, changes were 0.73 J/m² off, against 0.84 for predicting none, but changes of substrate alone were no better than predicting none, and Fe, Co and Ni on silica came out about 1 J/m² too low. So the least change is supported only for a change of metal. A single contact angle, fitted to all pairs, does better, at 0.60. Pairs that reacted in the laboratory were left out, though some are allowed here, such as Ti on MgO. The angle was not scored, and the height and the barrier are unchecked. Three pairs that were found later, on Y₂O₃ and BaTiO₃, were missed by 0.4 to 0.6 J/m², and leave those figures nearly as they are. Only 16 of the listed crystals were compared, so the rest are unchecked, as are films of Sb, Bi and compounds.", "properties": {"work of adhesion": {"bar": "missed, with an error in a change of 0.73 J/m² where at most 0.45 was allowed, and 73% of signs right where 80% were needed", "least_change_taken_as_resolved": "0.8 J/m²"}}, "failed": {"a work of adhesion's change between two substrates": "an error in a change of 0.68 J/m², against a bar of 0.45 and 0.60 for predicting no change"}}, "known_limit": "The work to part is the strained film's, while the metal's surface energy is the unstrained one. The contact angle, the cap on the work of adhesion and any interface energy therefore mix the two, and may be biased where the strain changes the film's area by over 5%, as it does in this cell. The size of that bias wasn't calculated.", "warnings": ["A barrier below about 1 eV may be no barrier at all, since r²SCAN's Fermi level stops near its own conduction edge, which lies up to 0.8 eV below HSE06's.", "The film is perfectly ordered, and none of its elements is let gather at a face. Its contact angle is only formal."], "work_of_adhesion_J_per_m2": 1.38, "work_to_part_J_per_m2": 1.38, "work_to_part_before_sides_relax_J_per_m2": 1.88, "work_to_part_by_PET_MAD_J_per_m2": 0.94, "given_back_as_sides_relax_J_per_m2": {"film": 0.17, "ceramic": 0.33}, "contact_angle_degrees": 91, "metal_surface_energy_J_per_m2": 1.41, "ceramic_surface_energy_mean_of_both_faces_J_per_m2": 1.94, "first_layer_above_highest_ceramic_atom_angstrom": 1.71, "first_layer_to_nearest_ceramic_atom": {"Au–O": {"least_angstrom": 2.26, "mean_angstrom": 2.64, "film_atoms": 10, "film_atoms_near_the_least": 4, "near_means_within_angstrom": 0.35}, "Au–Sn": {"least_angstrom": 2.77, "mean_angstrom": 3.18, "film_atoms": 10, "film_atoms_near_the_least": 4, "near_means_within_angstrom": 0.35}, "Cu–O": {"least_angstrom": 1.98, "mean_angstrom": 2.27, "film_atoms": 10, "film_atoms_near_the_least": 8, "near_means_within_angstrom": 0.35}, "Cu–Sn": {"least_angstrom": 2.76, "mean_angstrom": 3.09, "film_atoms": 10, "film_atoms_near_the_least": 6, "near_means_within_angstrom": 0.35}}, "in_the_top_angstrom_of_a_cell_of_the_bare_face": "2 O and 2 Sn", "area_angstrom2": 135.8, "film_principal_strains": [0.0316, 0.0199], "angle_as_laid_between_film_shortest_in_plane_bond_and_face_shortest_repeat_degrees": 46.5, "k_mesh": [4, 2, 1], "electron_barrier_with_HSE06_edges_eV": 0.03, "ceramic_HSE06_gap_on_its_mesh_eV": 2.92, "barrier_range_over_the_middle_atoms_eV": 0.36, "barrier_definition": "The bulk's HSE06 conduction edge, lined up on the electrostatic potential at the slab's middle atoms, less the slab's r²SCAN+rVV10 Fermi level. The range is the span of those atoms' line-ups. That span is between single sites of a thin, relaxed slab, and isn't the mean's error. In 173 test designs the innermost atoms alone moved the mean by at most about 0.25 eV.", "bulk_HSE06_and_r2SCAN_edges_seconds_on_16_CPUs": 33, "crystals": ["CuAu is indexed in P4/mmm, with a = 2.845 Å, c = 3.533 Å, as DFT relaxed it. It started from the Crystallography Open Database's entry 9004223, which PET-MAD relaxed first."], "structure_relaxed_by_PET_MAD": {"cell_angstrom": [[-5.723, 4.746, 0.0], [-11.445, -14.238, 0.0], [0.0, 0.0, 29.198]], "elements": ["O", "O", "O", "O", "O", "O", "O", "O", "O", "O", "Sn", "Sn", "Sn", "Sn", "Sn", "Sn", "Sn", "Sn", "Sn", "Sn", "O", "O", "O", "O", "O", "O", "O", "O", "O", "O", "O", "O", "O", "O", "O", "O", "O", "O", "O", "O", "Sn", "Sn", "Sn", "Sn", "Sn", "Sn", "Sn", "Sn", "Sn", "Sn", "O", "O", "O", "O", "O", "O", "O", "O", "O", "O", "O", "O", "O", "O", "O", "O", "O", "O", "O", "O", "Sn", "Sn", "Sn", "Sn", "Sn", "Sn", "Sn", "Sn", "Sn", "Sn", "O", "O", "O", "O", "O", "O", "O", "O", "O", "O", "O", "O", "O", "O", "O", "O", "O", "O", "O", "O", "Sn", "Sn", "Sn", "Sn", "Sn", "Sn", "Sn", "Sn", "Sn", "Sn", "O", "O", "O", "O", "O", "O", "O", "O", "O", "O", "Cu", "Cu", "Cu", "Cu", "Cu", "Cu", "Cu", "Cu", "Cu", "Cu", "Au", "Au", "Au", "Au", "Au", "Au", "Au", "Au", "Au", "Au", "Cu", "Cu", "Cu", "Cu", "Cu", "Cu", "Cu", "Cu", "Cu", "Cu", "Au", "Au", "Au", "Au", "Au", "Au", "Au", "Au", "Au", "Au", "Cu", "Cu", "Cu", "Cu", "Cu", "Cu", "Cu", "Cu", "Cu", "Cu", "Au", "Au", "Au", "Au", "Au", "Au", "Au", "Au", "Au", "Au", "Cu", "Cu", "Cu", "Cu", "Cu", "Cu", "Cu", "Cu", "Cu", "Cu", "Au", "Au", "Au", "Au", "Au", "Au", "Au", "Au", "Au", "Au"], "positions_angstrom": [[-10.462, -10.986, 5.5], [-10.462, -1.494, 5.5], [-10.462, -6.24, 5.5], [-4.739, 3.252, 5.5], [-4.739, -1.494, 5.5], [-13.323, -5.627, 5.5], [-7.601, -0.881, 5.5], [-7.601, -5.627, 5.5], [-13.323, -10.373, 5.5], [-1.878, -0.881, 5.5], [-12.085, -6.936, 6.372], [-6.362, -2.191, 6.372], [-6.362, -6.936, 6.372], [-12.085, -11.682, 6.372], [-6.362, 2.555, 6.372], [-14.946, -9.676, 6.372], [-9.223, -4.93, 6.372], [-9.223, -9.676, 6.372], [-3.501, -0.184, 6.372], [-9.223, -0.184, 6.372], [-13.795, -8.028, 7.063], [-8.072, -3.282, 7.063], [-8.072, -8.028, 7.063], [-2.35, 1.464, 7.063], [-8.072, 1.464, 7.063], [-10.933, -13.33, 7.063], [-10.933, -3.838, 7.063], [-10.933, -8.584, 7.063], [-5.211, 0.908, 7.063], [-5.211, -3.838, 7.063], [-12.278, -6.2, 8.25], [-6.555, -1.454, 8.25], [-6.555, -6.2, 8.25], [-12.278, -10.946, 8.25], [-6.555, 3.292, 8.25], [-9.416, -10.412, 8.251], [-9.416, -0.92, 8.251], [-9.416, -5.666, 8.251], [-15.139, -10.412, 8.251], [-3.694, -0.92, 8.251], [-13.949, -7.165, 8.975], [-8.227, -2.419, 8.975], [-8.227, -7.165, 8.975], [-13.949, -11.911, 8.975], [-2.504, -2.419, 8.975], [-16.811, -9.447, 8.975], [-11.088, -4.701, 8.975], [-11.088, -9.447, 8.975], [-5.366, 0.045, 8.975], [-5.366, -4.701, 8.975], [-12.74, -8.57, 9.797], [-7.017, -3.824, 9.797], [-7.017, -8.57, 9.797], [-1.295, 0.922, 9.797], [-7.017, 0.922, 9.797], [-15.601, -8.041, 9.797], [-9.879, -3.295, 9.797], [-9.879, -8.041, 9.797], [-4.156, 1.451, 9.797], [-4.156, -3.295, 9.797], [-11.197, -10.389, 10.85], [-5.446, -5.607, 10.862], [-11.176, -5.613, 10.877], [-5.468, 3.85, 10.858], [-5.459, -0.872, 10.856], [-14.05, -6.225, 10.863], [-8.332, -1.492, 10.848], [-8.307, -6.245, 10.864], [-14.064, -10.995, 10.861], [-2.616, -1.486, 10.853], [-10.018, -11.838, 11.64], [-10.031, -2.372, 11.614], [-9.996, -7.12, 11.632], [-4.315, 2.378, 11.649], [-4.318, -2.353, 11.634], [-12.881, -9.528, 11.618], [-7.127, -4.751, 11.64], [-12.878, -4.738, 11.656], [-1.418, -0.03, 11.634], [-7.139, -0.031, 11.634], [-11.689, -8.035, 12.394], [-5.974, -3.259, 12.498], [-11.705, -3.237, 12.458], [-11.653, -12.81, 12.498], [-5.946, 1.424, 12.535], [-14.554, -8.597, 12.388], [-8.805, -3.831, 12.408], [-8.836, -8.608, 12.503], [-3.092, 0.902, 12.394], [-3.088, -3.824, 12.366], [-10.132, -10.98, 13.567], [-10.092, -1.541, 13.527], [-10.107, -6.285, 13.543], [-4.42, 3.258, 13.574], [-4.409, -1.502, 13.559], [-12.971, -5.61, 13.562], [-7.345, -0.965, 13.518], [-7.269, -5.634, 13.543], [-13.008, -10.398, 13.54], [-1.582, -0.965, 13.531], [-11.873, -7.183, 14.216], [-6.141, -2.406, 14.414], [-6.078, -7.137, 14.354], [-11.838, -11.913, 14.339], [-6.137, 2.302, 14.404], [-14.719, -9.42, 14.225], [-8.994, -4.708, 14.206], [-8.972, -9.447, 14.387], [-3.265, 0.046, 14.209], [-9.049, 0.061, 14.153], [-13.526, -7.992, 15.021], [-7.782, -3.501, 15.372], [-7.737, -7.954, 15.192], [-2.025, 1.391, 15.084], [-7.825, 1.268, 15.184], [-16.274, -8.631, 15.3], [-10.672, -4.008, 14.997], [-10.69, -8.524, 15.169], [-4.804, 0.881, 15.209], [-4.962, -3.977, 15.036], [-24.756, -14.46, 16.974], [-17.036, -4.354, 16.97], [-12.938, -3.374, 17.11], [-25.493, -11.818, 16.984], [-21.478, -8.303, 17.096], [-16.646, -7.086, 16.958], [-17.83, -1.352, 17.166], [-20.564, -10.841, 17.154], [-21.704, -5.009, 16.978], [-19.51, -13.601, 17.036], [-15.285, -2.153, 17.183], [-19.119, -6.077, 17.136], [-14.621, -5.385, 17.068], [-15.978, 0.545, 17.236], [-23.213, -10.474, 16.853], [-18.749, -8.887, 17.247], [-19.566, -3.316, 17.293], [-22.119, -12.973, 17.287], [-17.868, -11.501, 17.124], [-22.428, -15.734, 16.982], [-15.221, -0.771, 19.337], [-19.24, -4.702, 19.383], [-14.651, -3.718, 19.26], [-27.204, -12.176, 19.299], [-23.205, -8.532, 19.155], [-18.654, -7.455, 19.371], [-14.054, -6.536, 19.366], [-22.582, -11.311, 19.281], [-18.088, -10.274, 19.364], [-22.077, -14.25, 19.402], [-12.69, -1.75, 19.235], [-16.613, -5.611, 19.248], [-17.813, 0.153, 19.334], [-24.572, -13.144, 19.261], [-20.649, -9.365, 19.337], [-16.041, -8.418, 19.269], [-17.185, -2.79, 19.286], [-19.964, -12.26, 19.302], [-21.25, -6.538, 19.147], [-25.192, -10.352, 19.169], [-23.867, -14.511, 21.481], [-16.428, -4.07, 21.481], [-11.85, -3.121, 21.481], [-24.439, -11.664, 21.481], [-20.433, -7.867, 21.481], [-15.855, -6.918, 21.481], [-17.0, -1.222, 21.481], [-19.861, -10.714, 21.481], [-21.006, -5.019, 21.481], [-25.012, -8.816, 21.481], [-14.425, -2.172, 21.482], [-18.43, -5.968, 21.482], [-13.852, -5.019, 21.482], [-26.442, -13.562, 21.482], [-22.436, -9.765, 21.482], [-17.858, -8.816, 21.482], [-19.003, -3.121, 21.482], [-21.864, -12.613, 21.482], [-23.008, -6.918, 21.482], [-21.292, -15.46, 21.482], [-14.223, -0.647, 23.697], [-18.229, -4.443, 23.697], [-13.651, -3.494, 23.697], [-26.24, -12.037, 23.697], [-22.235, -8.24, 23.697], [-17.656, -7.291, 23.697], [-18.801, -1.596, 23.697], [-21.662, -11.088, 23.697], [-17.084, -10.138, 23.697], [-21.09, -13.935, 23.697], [-23.093, -15.834, 23.698], [-15.654, -5.393, 23.698], [-16.798, 0.302, 23.698], [-23.665, -12.986, 23.698], [-19.659, -9.189, 23.698], [-20.804, -3.494, 23.698], [-16.226, -2.545, 23.698], [-19.087, -12.037, 23.698], [-20.232, -6.342, 23.698], [-24.238, -10.139, 23.698]]}, "structure_relaxed_by_DFT": {"cell_angstrom": [[-5.723, 4.746, 0.0], [-11.445, -14.238, 0.0], [0.0, 0.0, 29.198]], "elements": ["O", "O", "O", "O", "O", "O", "O", "O", "O", "O", "Sn", "Sn", "Sn", "Sn", "Sn", "Sn", "Sn", "Sn", "Sn", "Sn", "O", "O", "O", "O", "O", "O", "O", "O", "O", "O", "O", "O", "O", "O", "O", "O", "O", "O", "O", "O", "Sn", "Sn", "Sn", "Sn", "Sn", "Sn", "Sn", "Sn", "Sn", "Sn", "O", "O", "O", "O", "O", "O", "O", "O", "O", "O", "O", "O", "O", "O", "O", "O", "O", "O", "O", "O", "Sn", "Sn", "Sn", "Sn", "Sn", "Sn", "Sn", "Sn", "Sn", "Sn", "O", "O", "O", "O", "O", "O", "O", "O", "O", "O", "O", "O", "O", "O", "O", "O", "O", "O", "O", "O", "Sn", "Sn", "Sn", "Sn", "Sn", "Sn", "Sn", "Sn", "Sn", "Sn", "O", "O", "O", "O", "O", "O", "O", "O", "O", "O", "Cu", "Cu", "Cu", "Cu", "Cu", "Cu", "Cu", "Cu", "Cu", "Cu", "Au", "Au", "Au", "Au", "Au", "Au", "Au", "Au", "Au", "Au", "Cu", "Cu", "Cu", "Cu", "Cu", "Cu", "Cu", "Cu", "Cu", "Cu", "Au", "Au", "Au", "Au", "Au", "Au", "Au", "Au", "Au", "Au", "Cu", "Cu", "Cu", "Cu", "Cu", "Cu", "Cu", "Cu", "Cu", "Cu", "Au", "Au", "Au", "Au", "Au", "Au", "Au", "Au", "Au", "Au", "Cu", "Cu", "Cu", "Cu", "Cu", "Cu", "Cu", "Cu", "Cu", "Cu", "Au", "Au", "Au", "Au", "Au", "Au", "Au", "Au", "Au", "Au"], "positions_angstrom": [[-10.462, -10.986, 5.5], [-10.462, -1.494, 5.5], [-10.462, -6.24, 5.5], [-4.739, 3.252, 5.5], [-4.739, -1.494, 5.5], [-13.323, -5.627, 5.5], [-7.601, -0.881, 5.5], [-7.601, -5.627, 5.5], [-13.323, -10.373, 5.5], [-1.878, -0.881, 5.5], [-12.085, -6.936, 6.372], [-6.362, -2.191, 6.372], [-6.362, -6.936, 6.372], [-12.085, -11.682, 6.372], [-6.362, 2.555, 6.372], [-14.946, -9.676, 6.372], [-9.223, -4.93, 6.372], [-9.223, -9.676, 6.372], [-3.501, -0.184, 6.372], [-9.223, -0.184, 6.372], [-13.795, -8.028, 7.063], [-8.072, -3.282, 7.063], [-8.072, -8.028, 7.063], [-2.35, 1.464, 7.063], [-8.072, 1.464, 7.063], [-10.933, -13.33, 7.063], [-10.933, -3.838, 7.063], [-10.933, -8.584, 7.063], [-5.211, 0.908, 7.063], [-5.211, -3.838, 7.063], [-12.278, -6.2, 8.25], [-6.555, -1.454, 8.25], [-6.555, -6.2, 8.25], [-12.278, -10.946, 8.25], [-6.555, 3.292, 8.25], [-9.416, -10.412, 8.251], [-9.416, -0.92, 8.251], [-9.416, -5.666, 8.251], [-15.139, -10.412, 8.251], [-3.694, -0.92, 8.251], [-13.949, -7.165, 8.975], [-8.227, -2.419, 8.975], [-8.227, -7.165, 8.975], [-13.949, -11.911, 8.975], [-2.504, -2.419, 8.975], [-16.811, -9.447, 8.975], [-11.088, -4.701, 8.975], [-11.088, -9.447, 8.975], [-5.366, 0.045, 8.975], [-5.366, -4.701, 8.975], [-12.74, -8.57, 9.797], [-7.017, -3.824, 9.797], [-7.017, -8.57, 9.797], [-1.295, 0.922, 9.797], [-7.017, 0.922, 9.797], [-15.601, -8.041, 9.797], [-9.879, -3.295, 9.797], [-9.879, -8.041, 9.797], [-4.156, 1.451, 9.797], [-4.156, -3.295, 9.797], [-11.189, -10.394, 10.838], [-5.445, -5.623, 10.841], [-11.174, -5.627, 10.85], [-5.469, 3.837, 10.837], [-5.463, -0.888, 10.836], [-14.044, -6.224, 10.844], [-8.325, -1.482, 10.83], [-8.31, -6.231, 10.843], [-14.057, -10.981, 10.842], [-2.613, -1.478, 10.835], [-10.0, -11.842, 11.657], [-10.01, -2.37, 11.622], [-9.989, -7.118, 11.639], [-4.295, 2.387, 11.662], [-4.303, -2.35, 11.642], [-12.87, -9.52, 11.636], [-7.118, -4.757, 11.646], [-12.868, -4.748, 11.656], [-1.41, -0.031, 11.645], [-7.13, -0.028, 11.644], [-11.686, -8.021, 12.403], [-5.968, -3.262, 12.471], [-11.691, -3.246, 12.426], [-11.651, -12.809, 12.477], [-5.941, 1.425, 12.508], [-14.549, -8.603, 12.421], [-8.796, -3.83, 12.418], [-8.823, -8.598, 12.481], [-3.091, 0.899, 12.406], [-3.092, -3.832, 12.379], [-10.12, -10.967, 13.544], [-10.092, -1.528, 13.511], [-10.091, -6.268, 13.522], [-4.423, 3.282, 13.553], [-4.415, -1.487, 13.536], [-12.96, -5.603, 13.538], [-7.334, -0.966, 13.504], [-7.249, -5.637, 13.531], [-12.986, -10.409, 13.515], [-1.576, -0.978, 13.505], [-11.849, -7.152, 14.238], [-6.133, -2.402, 14.39], [-6.069, -7.152, 14.325], [-11.82, -11.911, 14.324], [-6.129, 2.308, 14.387], [-14.676, -9.451, 14.283], [-8.972, -4.718, 14.228], [-8.958, -9.444, 14.379], [-3.249, 0.027, 14.234], [-9.035, 0.049, 14.181], [-13.505, -7.972, 15.014], [-7.744, -3.451, 15.33], [-7.719, -7.945, 15.169], [-1.996, 1.375, 15.063], [-7.812, 1.3, 15.162], [-16.262, -8.574, 15.283], [-10.655, -3.983, 14.984], [-10.662, -8.524, 15.14], [-4.8, 0.923, 15.17], [-4.958, -3.95, 15.019], [-24.688, -14.467, 16.889], [-17.03, -4.406, 16.904], [-12.886, -3.35, 17.067], [-25.464, -11.738, 16.911], [-21.451, -8.223, 17.045], [-16.67, -7.061, 16.936], [-17.792, -1.328, 17.065], [-20.514, -10.836, 17.031], [-21.682, -5.051, 16.894], [-19.525, -13.664, 16.985], [-15.259, -2.16, 17.121], [-19.204, -6.065, 17.021], [-14.586, -5.379, 17.066], [-15.905, 0.535, 17.206], [-23.13, -10.403, 16.842], [-18.73, -8.867, 17.214], [-19.544, -3.306, 17.251], [-22.134, -12.94, 17.253], [-17.919, -11.5, 17.133], [-22.31, -15.717, 16.998], [-15.294, -0.81, 19.302], [-19.316, -4.725, 19.323], [-14.69, -3.733, 19.203], [-27.254, -12.178, 19.262], [-23.249, -8.56, 19.083], [-18.708, -7.434, 19.3], [-14.097, -6.555, 19.325], [-22.642, -11.318, 19.244], [-18.161, -10.27, 19.337], [-22.166, -14.258, 19.35], [-12.746, -1.753, 19.138], [-16.656, -5.615, 19.172], [-17.844, 0.146, 19.246], [-24.642, -13.146, 19.158], [-20.689, -9.375, 19.24], [-16.095, -8.425, 19.169], [-17.228, -2.809, 19.175], [-20.02, -12.267, 19.212], [-21.297, -6.539, 19.086], [-25.232, -10.353, 19.121], [-23.845, -14.503, 21.382], [-16.405, -4.062, 21.382], [-11.827, -3.113, 21.382], [-24.417, -11.656, 21.382], [-20.411, -7.859, 21.382], [-15.833, -6.91, 21.382], [-16.978, -1.215, 21.382], [-19.839, -10.707, 21.382], [-20.983, -5.011, 21.382], [-24.989, -8.808, 21.382], [-14.402, -2.164, 21.382], [-18.408, -5.961, 21.382], [-13.83, -5.012, 21.382], [-26.42, -13.554, 21.382], [-22.414, -9.757, 21.382], [-17.836, -8.808, 21.382], [-18.98, -3.113, 21.382], [-21.842, -12.605, 21.382], [-22.986, -6.91, 21.382], [-21.27, -15.453, 21.382], [-14.201, -0.639, 23.598], [-18.206, -4.436, 23.598], [-13.628, -3.486, 23.598], [-26.218, -12.029, 23.598], [-22.212, -8.232, 23.598], [-17.634, -7.283, 23.598], [-18.779, -1.588, 23.598], [-21.64, -11.08, 23.598], [-17.062, -10.131, 23.598], [-21.068, -13.928, 23.598], [-23.071, -15.826, 23.598], [-15.631, -5.385, 23.598], [-16.776, 0.31, 23.598], [-23.643, -12.978, 23.598], [-19.637, -9.182, 23.598], [-20.782, -3.486, 23.598], [-16.204, -2.537, 23.598], [-19.065, -12.029, 23.598], [-20.209, -6.334, 23.598], [-24.215, -10.131, 23.598]]}, "notes_on_the_results": {"warnings": ["The ceramic's top, from which the height is taken, is at its highest O, and 0.21 Å above the bare face's. Of the atoms in its outer 1 Å, 2 of 10 O have risen by 0.16 to 0.21 Å, 3 of 10 Sn have risen by 0.13 to 0.14 Å and 2 of 10 O have sunk by 0.11 to 0.14 Å. The rest have kept their heights within 0.1 Å."]}, "run_times": ["search of a film's placings with PET-MAD (200 atoms): 242 s on 16 vCPUs (AMD EPYC).", "r²SCAN+rVV10 relaxation of a slab, 5 runs (80 to 200 atoms): 122 to 2,738 s each on 16 vCPUs (AMD EPYC, Intel Xeon).", "r²SCAN+rVV10 levels of a slab (200 atoms): 560 s on 16 vCPUs (AMD EPYC)."]}